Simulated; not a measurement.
{"formula": "Rb2Li2ThSe4", "space_group": "C2/m", "property": "orbital make-up of the electronic states", "method": {"name": "r²SCAN+rVV10, with Löwdin's projections of the states", "program": "our DFT code", "known_error": "In our tests on 61 crystals, our DFT code and VASP agreed within 0.05 eV on a centre and 1 point on a share nine times in ten, but another choice of orbitals often changes a share by 10 to 60% of itself, and typically moves a centre by 0.1 eV, or by 0.3 for an early metal's d and 0.7 for a metal's p."}, "notes": ["Our DFT code projects the states on free atoms' orbitals, made orthogonal by Löwdin's method, and our own script averages over energy, so counts and shares are approximate.", "A shell's centre is the mean energy of the middle 80% of its filled states, over all its element's atoms, and its marks are the means around their 10% and 90% points. Its count includes its share of the bonds, so a formally empty shell has one too.", "Energies are from the valence-band top, and states are counted down to −12 eV, or −17 for Rb 4p, Th 6d and Se 4p. A shell may have gaps between its marks, so its centre is a mean and needn't be a level. Weight in a distant band can pull a mark far out, and the centre too.", "The shares of the highest filled and the lowest empty state are means over any states that are degenerate with them. Those within 0.3 eV can differ, since a flatter band nearby can outweigh that state.", "In reality the 5f states of Th are much changed by spin–orbit coupling and by correlation, which are left out, so their figures are only a rough guide.", "The rest of the states lies in shells that aren't named, such as most elements' outer s, or in no orbital, as between the atoms. Most metals' empty p shells aren't projected on, so their neighbours' counts and shares take in part of that weight.", "The d shell of Th is wide enough to take in part of the neighbours' states, so its weight in the filled states can be too high.", "The f shell of Th is empty in the free atom, so its count is mixed in from other states, and its weight in the filled states depends much on the projection.", "r²SCAN puts the empty f levels of Th too low, so their share of the lowest empty states can be too high.", "These states are calculated without spin–orbit coupling, which would split Rb 4p, Se 4p, Th 5f and Th 6d.", "The remaining notes are on the crystal's structure and ground state.", "The gap in r²SCAN+rVV10 is typically 20 to 30% too narrow, by our tests."], "structure": {"cell": {"a": 15.662, "b": 4.323, "c": 7.955, "beta": 109.87}, "sites": [["Rb", "4i", 0.1387, 0, 0.5637], ["Li", "4i", 0.3171, 0, 0.0121], ["Th", "2a", 0, 0, 0], ["Se", "4i", 0.1961, 0, 0.1671], ["Se", "4i", 0.4818, 0, 0.2348]], "relaxed_in": "r²SCAN+rVV10", "starting_structure": "a calculated one from the Alexandria database"}, "values": {"filled_shells": {"Rb 4p": {"electrons_per_atom": 6.0, "centre_eV": -10.25, "lower_mark_eV": -10.6, "upper_mark_eV": -10.1}, "Th 6d": {"electrons_per_atom": 2.3, "centre_eV": null, "lower_mark_eV": null, "upper_mark_eV": -1.0}, "Th 5f": {"electrons_per_atom": 0.6, "centre_eV": -0.69, "lower_mark_eV": -3.4, "upper_mark_eV": -0.2}, "Se 4p": {"electrons_per_atom": 5.0, "centre_eV": -1.12, "lower_mark_eV": -2.2, "upper_mark_eV": -0.3}}, "shares_within_0.3_eV_of_the_valence_band_top_percent": {"Se 4p": 91, "Th 5f": 5, "Th 6d": 1, "the rest": 3}, "shares_within_0.3_eV_of_the_conduction_band_bottom_percent": {"Th 6d": 69, "Se 4p": 9, "Th 5f": 7, "the rest": 14}, "shares_of_the_highest_filled_state_percent": {"Se 4p": 97, "the rest": 3}, "shares_of_the_lowest_empty_state_percent": {"Th 6d": 75, "Se 4p": 8, "the rest": 16}}, "ground_state": {"method": "r²SCAN+rVV10", "program": "our DFT code", "energy_above_hull_meV_per_atom": 0, "magnetic_order": "none"}, "notes_on_the_results": {"notes": ["Part of Th 6d lies far down, among the s bands, which pull its lower mark down to −11.1 eV, and can pull its centre too, which comes out at −2.70 eV, so neither is given as a value.", "The highest energy at which Rb 4p holds most of the states is −9.98 eV, and the next band begins 7.15 eV above that."]}, "run_times": {"this_property": ["Our DFT code, r²SCAN+rVV10 single point with density of states (9 atoms, 144 k-points, 1,568-point k-mesh for the density of states): 41 s on 16 vCPUs (Intel Xeon)."]}}